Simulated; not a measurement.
{"series": "On the (10-14) face of a dichloride of the CdCl₂ type, HBr hands one Br to a metal atom, and leaves with one of the surface's halogen atoms", "what_changes": "the compound", "about": "These values are gathered from the members' own records, and the series may have further members that aren't given here. A pair of members is compared in the methods that have both. The methods disagree on it if two put it in opposite orders, each by more than any stated margin, and it's otherwise too close to tell if one is within that margin. Signs are counted likewise. A percentage is null where the mean size is within the margin. Agreement between methods doesn't show that they're right.", "quantities": [{"quantity": "the adsorption energy, in eV", "methods_and_checks": ["A model of a step in thermal atomic layer etching. Materials and reagents are varied systematically, so this pair needn't be a known or workable etch. A star marks what is bound to the surface. Each gas is the one written molecule, though some would condense or form dimers, as those of Al and Ga do strongly. Plane-wave PAW DFT on slabs in the DFT code, with no zero-point terms. A learned potential proposed the structures, r²SCAN+rVV10 converged them, and any other method is a single point on those. This sort missed our check against the temperatures at which chlorosilanes begin to exchange Cl for F on fluoride powders, which tests only an order. Over 14 cases, the path's highest point over the free reagent in r²SCAN+rVV10 put 16 of 22 like pairs (73%) in the measured order, where the mark was 75% and chance gives 50%. No other reagent or sort of surface was tested. Si(CH₃)₄, which doesn't react, lay above SiCl₄ on 5 of the 5 fluorides that have both values, where the mark was 5 of 6. No single step's measured barrier was found. RPBE has no dispersion term, so can put a state that dispersion binds, as it does a large adsorbed molecule, far too high. The methods' agreement is therefore also counted without it. A search with twice the effort and another seed led DFT to a highest saddle or a product over 0.1 eV lower in 8 of 28 repeated cases (by up to 1.19 eV), and to another sort of outcome in 3. On bare oxides alone, it found a lower one in 4 of 7. "], "members": [{"member": "MgCl₂", "note": "Cl* + HBr → Br* + HCl. Its own record lists a doubt.", "r²SCAN+rVV10": -0.34, "HSE06-D3(BJ)": -0.36, "rev-vdW-DF2": -0.28, "RPBE": 0.01, "ωB97M-V": -0.36}, {"member": "NiCl₂", "note": "Cl* + HBr → Br* + HCl. Its own record lists a doubt.", "r²SCAN+rVV10": -0.4, "HSE06-D3(BJ)": -0.37, "rev-vdW-DF2": -0.32, "RPBE": 0.05}], "agreement": {"margin": 0.03, "all methods but RPBE": {"on_each_member's_sign": {"agree": 2, "disagree": 0}, "on_each_pair's_order": {"agree": 0, "disagree": 0, "too_close_to_tell": 1}}, "all methods": {"on_each_member's_sign": {"agree": 0, "disagree": 1, "too_close_to_tell": 1}, "on_each_pair's_order": {"agree": 0, "disagree": 1}}, "HSE06-D3(BJ) against r²SCAN+rVV10": {"on_each_member's_sign": {"agree": 2, "disagree": 0}, "on_each_pair's_order": {"agree": 0, "disagree": 0, "too_close_to_tell": 1}, "mean_difference": 0.005, "mean_absolute_difference_as_percent_of_the_mean_size": 6.8, "mean_absolute_difference_in_changes_between_members_as_percent_of_their_mean_size": 83.3}, "rev-vdW-DF2 against r²SCAN+rVV10": {"on_each_member's_sign": {"agree": 2, "disagree": 0}, "on_each_pair's_order": {"agree": 1, "disagree": 0}, "mean_difference": 0.07, "mean_absolute_difference_as_percent_of_the_mean_size": 18.9, "mean_absolute_difference_in_changes_between_members_as_percent_of_their_mean_size": 33.3}, "RPBE against r²SCAN+rVV10": {"on_each_member's_sign": {"agree": 0, "disagree": 1, "too_close_to_tell": 1}, "on_each_pair's_order": {"agree": 0, "disagree": 1}, "mean_difference": 0.4, "mean_absolute_difference_as_percent_of_the_mean_size": 108.1, "mean_absolute_difference_in_changes_between_members_as_percent_of_their_mean_size": 166.7}}}, {"quantity": "the reaction energy, in eV", "methods_and_checks": ["A model of a step in thermal atomic layer etching. Materials and reagents are varied systematically, so this pair needn't be a known or workable etch. A star marks what is bound to the surface. Each gas is the one written molecule, though some would condense or form dimers, as those of Al and Ga do strongly. Plane-wave PAW DFT on slabs in the DFT code, with no zero-point terms. A learned potential proposed the structures, r²SCAN+rVV10 converged them, and any other method is a single point on those. This sort missed our check against the temperatures at which chlorosilanes begin to exchange Cl for F on fluoride powders, which tests only an order. Over 14 cases, the path's highest point over the free reagent in r²SCAN+rVV10 put 16 of 22 like pairs (73%) in the measured order, where the mark was 75% and chance gives 50%. No other reagent or sort of surface was tested. Si(CH₃)₄, which doesn't react, lay above SiCl₄ on 5 of the 5 fluorides that have both values, where the mark was 5 of 6. No single step's measured barrier was found. RPBE has no dispersion term, so can put a state that dispersion binds, as it does a large adsorbed molecule, far too high. The methods' agreement is therefore also counted without it. A search with twice the effort and another seed led DFT to a highest saddle or a product over 0.1 eV lower in 8 of 28 repeated cases (by up to 1.19 eV), and to another sort of outcome in 3. On bare oxides alone, it found a lower one in 4 of 7. "], "members": [{"member": "MgCl₂", "note": "Cl* + HBr → Br* + HCl. Its own record lists a doubt.", "r²SCAN+rVV10": -0.02, "HSE06-D3(BJ)": -0.08, "rev-vdW-DF2": 0.01, "RPBE": 0.06, "ωB97M-V": -0.03}, {"member": "NiCl₂", "note": "Cl* + HBr → Br* + HCl. Its own record lists a doubt.", "r²SCAN+rVV10": -0.11, "HSE06-D3(BJ)": -0.17, "rev-vdW-DF2": -0.14, "RPBE": -0.09}], "agreement": {"margin": 0.03, "all methods but RPBE": {"on_each_member's_sign": {"agree": 1, "disagree": 0, "too_close_to_tell": 1}, "on_each_pair's_order": {"agree": 1, "disagree": 0}}, "all methods": {"on_each_member's_sign": {"agree": 1, "disagree": 1}, "on_each_pair's_order": {"agree": 1, "disagree": 0}}, "HSE06-D3(BJ) against r²SCAN+rVV10": {"on_each_member's_sign": {"agree": 1, "disagree": 0, "too_close_to_tell": 1}, "on_each_pair's_order": {"agree": 1, "disagree": 0}, "mean_difference": -0.06, "mean_absolute_difference_as_percent_of_the_mean_size": 92.3, "mean_absolute_difference_in_changes_between_members_as_percent_of_their_mean_size": 0.0}, "rev-vdW-DF2 against r²SCAN+rVV10": {"on_each_member's_sign": {"agree": 1, "disagree": 0, "too_close_to_tell": 1}, "on_each_pair's_order": {"agree": 1, "disagree": 0}, "mean_difference": 0.0, "mean_absolute_difference_as_percent_of_the_mean_size": 46.2, "mean_absolute_difference_in_changes_between_members_as_percent_of_their_mean_size": 66.7}, "RPBE against r²SCAN+rVV10": {"on_each_member's_sign": {"agree": 1, "disagree": 0, "too_close_to_tell": 1}, "on_each_pair's_order": {"agree": 1, "disagree": 0}, "mean_difference": 0.05, "mean_absolute_difference_as_percent_of_the_mean_size": 76.9, "mean_absolute_difference_in_changes_between_members_as_percent_of_their_mean_size": 66.7}}}]}